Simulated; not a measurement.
{"formula": "C5H8N4O2", "space_group": "Pca2_1", "property": "electric field gradients and quadrupole couplings", "method": {"name": "r²SCAN+rVV10", "program": "dft", "known_error": "In our tests on 74 crystals, 83 quadrupole couplings of various elements lay typically 10% from the measured ones, and within 25% four times in five, though small ones can be far off."}, "notes": ["The gradients are for atoms at rest. Vzz is the tensor's principal value of largest size. A coupling is the size of eQVzz/h, for the isotope's tabulated quadrupole moment Q (Stone, IAEA, INDC(NDS)-0833, 2021). A site's number counts its element's sites in the structure's order.", "Our tests had no ²H, and no ¹⁴N in a molecule. Where water or a CH₃, NH₃ or NH₄ group turns, a measured coupling is an average, and can be far smaller.", "The remaining notes are on the crystal's structure and ground state.", "In a crystal of molecules, the gap in r²SCAN+rVV10 was typically 35 to 45% narrower than by G₀W₀ in our tests."], "caution": "Some of these results are doubtful; see the notes after them.", "structure": {"cell": {"a": 9.671, "b": 10.93, "c": 6.395}, "sites": [["C", "4a", 0.0302, 0.1784, 0], ["C", "4a", 0.0639, 0.0468, 0], ["C", "4a", 0.122, 0.584, 0.1825], ["C", "4a", 0.1245, 0.2556, 0.1332], ["C", "4a", 0.1604, 0.4576, 0.2549], ["H", "4a", 0.0128, 0.6023, 0.2109], ["H", "4a", 0.0382, 0.2129, 0.8399], ["H", "4a", 0.0771, 0.8086, 0.5484], ["H", "4a", 0.1341, 0.4421, 0.4188], ["H", "4a", 0.1419, 0.5957, 0.0158], ["H", "4a", 0.182, 0.6527, 0.2668], ["H", "4a", 0.211, 0.0336, 0.4943], ["H", "4a", 0.2299, 0.4376, 0.7342], ["O", "4a", 0.0808, 0.3716, 0.1312], ["O", "4a", 0.2259, 0.2201, 0.2254], ["N", "4a", 0.0278, 0.0434, 0.4977], ["N", "4a", 0.0448, 0.8512, 0.9886], ["N", "4a", 0.1757, 0.8742, 0.9859], ["N", "4a", 0.1894, 0.9962, 0.9925]], "relaxed_in": "r²SCAN+rVV10", "starting_structure": "a measured one from the Crystallography Open Database"}, "values": {"sites": {"C1": {"Vzz_1e21_V_per_m2": 1.47, "asymmetry": 0.73}, "C2": {"Vzz_1e21_V_per_m2": -2.14, "asymmetry": 0.66}, "C3": {"Vzz_1e21_V_per_m2": 0.69, "asymmetry": 0.08}, "C4": {"Vzz_1e21_V_per_m2": 3.45, "asymmetry": 0.95}, "C5": {"Vzz_1e21_V_per_m2": 4.91, "asymmetry": 0.06}, "H1": {"Vzz_1e21_V_per_m2": 2.84, "asymmetry": 0.02, "isotope": "2H", "quadrupole_coupling_size_MHz": 0.196, "highest_NQR_line_MHz": 0.148}, "H2": {"Vzz_1e21_V_per_m2": 2.63, "asymmetry": 0.06, "isotope": "2H", "quadrupole_coupling_size_MHz": 0.182, "highest_NQR_line_MHz": 0.139}, "H3": {"Vzz_1e21_V_per_m2": 2.65, "asymmetry": 0.07, "isotope": "2H", "quadrupole_coupling_size_MHz": 0.183, "highest_NQR_line_MHz": 0.141}, "H4": {"Vzz_1e21_V_per_m2": 2.72, "asymmetry": 0.08, "isotope": "2H", "quadrupole_coupling_size_MHz": 0.188, "highest_NQR_line_MHz": 0.144}, "H5": {"Vzz_1e21_V_per_m2": 2.83, "asymmetry": 0.02, "isotope": "2H", "quadrupole_coupling_size_MHz": 0.195, "highest_NQR_line_MHz": 0.148}, "H6": {"Vzz_1e21_V_per_m2": 2.78, "asymmetry": 0.03, "isotope": "2H", "quadrupole_coupling_size_MHz": 0.192, "highest_NQR_line_MHz": 0.146}, "H7": {"Vzz_1e21_V_per_m2": 2.22, "asymmetry": 0.16, "isotope": "2H", "quadrupole_coupling_size_MHz": 0.153, "highest_NQR_line_MHz": 0.121}, "H8": {"Vzz_1e21_V_per_m2": 2.71, "asymmetry": 0.08, "isotope": "2H", "quadrupole_coupling_size_MHz": 0.188, "highest_NQR_line_MHz": 0.144}, "O1": {"Vzz_1e21_V_per_m2": 15.2, "asymmetry": 0.42, "isotope": "17O", "quadrupole_coupling_size_MHz": 9.4, "highest_NQR_line_MHz": 2.73}, "O2": {"Vzz_1e21_V_per_m2": -14.5, "asymmetry": 0.02, "isotope": "17O", "quadrupole_coupling_size_MHz": 8.96, "highest_NQR_line_MHz": 2.69}, "N1": {"Vzz_1e21_V_per_m2": -7.73, "asymmetry": 0.6, "Vzz_axis": "at 42° to its shortest bond (to C)", "isotope": "14N", "quadrupole_coupling_size_MHz": 3.82, "highest_NQR_line_MHz": 3.44}, "N2": {"Vzz_1e21_V_per_m2": -9.51, "asymmetry": 0.41, "Vzz_axis": "at 53° to its shortest bond (to N)", "isotope": "14N", "quadrupole_coupling_size_MHz": 4.7, "highest_NQR_line_MHz": 4.01}, "N3": {"Vzz_1e21_V_per_m2": -9.11, "asymmetry": 0.59, "Vzz_axis": "at 46° to its shortest bond (to N)", "isotope": "14N", "quadrupole_coupling_size_MHz": 4.5, "highest_NQR_line_MHz": 4.04}, "N4": {"Vzz_1e21_V_per_m2": 5.04, "asymmetry": 0.5, "Vzz_axis": "at 80° to the line to its nearest atom, an H", "isotope": "14N", "quadrupole_coupling_size_MHz": 2.49, "highest_NQR_line_MHz": 2.18}}}, "ground_state": {"method": "r²SCAN+rVV10", "program": "dft", "energy_above_hull_meV_per_atom": 258, "magnetic_order": "none"}, "notes_on_the_results": {"notes": ["By Löwdin's projections, N1's p orbital along the axis of Vzz holds 1.51 electrons, and the two across it 1.14 each on average; N2's p orbital along the axis of Vzz holds 1.48 electrons, and the two across it 1.05 each on average; N3's p orbital along the axis of Vzz holds 1.48 electrons, and the two across it 1.06 each on average. These counts move charge from anions to cations, so they compare only between sites with like neighbours, and to about 0.03 electron. In our tests such counts followed large changes of a gradient, but not always those of about 10%.", "Where the asymmetry is near 1, Vzz's sign and axis say little.", "The remaining notes are on the crystal's structure and ground state.", "Its volume ends 5% smaller than in the measured structure from which it began. The calculation leaves out thermal and zero-point expansion."]}, "run_times": {"this_property": ["r²SCAN+rVV10 single point with electric field gradients (76 atoms, 60 k-points): 32 s on 16 vCPUs (AMD EPYC).", "r²SCAN+rVV10 single point (76 atoms, 60 k-points): 42 s on 16 vCPUs (AMD EPYC).", "Together these used 20 vCPU-minutes."]}}